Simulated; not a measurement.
{"formula": "InGa3N4", "space_group": "Cm", "property": "point defect", "of": {"defect": "N vacancy", "site": ["N", "2a", 0.4265, 0, 0.7427]}, "method": {"name": "r²SCAN supercell at one k-point, searched from several starting structures in PBEsol, corrected for its size, and set against HSE06's band edges", "program": "VASP 6.6.1, with our DFT code for the band edges and the permittivity, and pydefect 0.10.1 for the correction", "known_error": "Seven anion vacancies' levels were 0.6 eV from measured ones on average; formation energies were 0.5 eV off for Schottky and Frenkel pairs, nearly all in halides, and a like calculation of neutral oxygen vacancies was 0.8 eV off."}, "notes": ["The remaining notes are on the crystal's structure and ground state.", "The gap in r²SCAN is typically 20 to 30% too narrow, by our tests."], "caution": "Some of these results are doubtful; see the notes after them.", "structure": {"cell": {"a": 12.063, "b": 3.266, "c": 5.681, "beta": 117.8}, "sites": [["In", "2a", 0, 0, 0], ["Ga", "2a", 0.2459, 0, 0.5812], ["Ga", "2a", 0.4981, 0, 0.5038], ["Ga", "2a", 0.7542, 0, 0.0913], ["N", "2a", 0.1994, 0, 0.1997], ["N", "2a", 0.4265, 0, 0.7427], ["N", "2a", 0.6864, 0, 0.6925], ["N", "2a", 0.9374, 0, 0.2919]], "relaxed_in": "r²SCAN", "starting_structure": "an ordered model of a disordered alloy, made by putting other elements into a structure from the Materials Project or the Crystallography Open Database and relaxing it with the learned potential PET-OMat"}, "values": {"host_band_gap_eV": 2.18, "stable_charges": [1, 0], "further_charges_may_be_stable": true, "transition_levels": [{"charges": "+1/0", "above_valence_band_eV": 2.16, "below_conduction_band_eV": 0.02, "kind": "shallow donor"}], "formation_energy_with_fermi_level_at_valence_band_top_eV": {"+1": -0.41, "0": 1.75}, "formation_energy_with_fermi_level_in_mid_gap_eV": 0.68, "growth_for_these_energies": {"chemical_potentials_from_elements_at_0_K_eV": {"N": -0.2}, "in_equilibrium_with": ["the phases into which the crystal would decompose, in its place", "elemental In", "solid GaN from the Materials Project"]}}, "ground_state": {"method": "r²SCAN", "program": "our DFT code", "energy_above_hull_meV_per_atom": 55, "magnetic_order": "none"}, "notes_on_the_results": {"notes": ["Charges from +3 to +1 were calculated, in a supercell of 72 atoms whose images lie 9.8 Å apart. There, at one mean-value k-point, away from Γ, VASP relaxed seven defect structures with PBEsol, and then, with r²SCAN, the best at each charge that the defect held. A relaxation stops, often at its first step in the second functional, once it is predicted to gain under 4 meV more in the first or 8 meV in the second, and that gain is counted. One that runs out of steps may have up to 50 meV left. The size correction (after Kumagai and Oba) uses a static permittivity of 10.6 to 11.5 by axis. Of three sites it is on the one that is lowest at a charge of +3, by 0.97 and 0.99 eV in PBEsol. Its other charges were started only there, and on another site its levels may differ. Of the four sites that N has, only three were calculated.", "Aligned by the mean electrostatic potential, HSE06's valence-band top lies 0.54 eV below r²SCAN's, and its conduction-band bottom 0.25 eV above r²SCAN's, whose gap is 1.39 eV with the supercell's settings. Unless it is said below, a deep level stays put while those edges move, so its depth changes by that edge's shift.", "The level (+1/0) is shallow: no supercell had that charge, and a hydrogen-like model with a calculated band mass of 0.15 free-electron masses binds it by roughly 0.018 eV.", "At a charge of +1, its 2 nearest Ga (at first 1.92 Å away) move about 0.2 Å outwards, and its 2 nearest In (at first 2.09 Å away) move about 0.2 Å inwards.", "By these energies the crystal can't form from N₂ at 1000 K and 1 bar (−1.03 eV for N), so, of the growths that its competing phases allow, the one that needs the least of that gas is taken, whether or not it is the best. These energies put the crystal 55 meV per atom above its competing phases of other formulas, so it is taken as level with them, which narrows the chemical potentials' range or fixes them.", "No run was made at a charge of 0, so a deeper state there isn't ruled out. No run was made at a negative charge, since the search stops where PBEsol shows no level of the defect's own for more electrons, so such a state isn't ruled out.", "With the Fermi level less than 0.41 eV above the valence-band top its energy is below zero, so it would form until it had pushed the Fermi level back. No growth is in equilibrium with so unstable a crystal. Its own atoms' chemical potentials are on average 0.06 eV higher than those that are used, and one element's may be several times that, which would shift the formation energies, but not the levels."]}, "run_times": {"this_property": ["Our DFT code, r²SCAN single point (8 atoms, 96 k-points): 4 s on 4 vCPUs (AMD EPYC).", "Our DFT code, HSE06 single point with band energies (8 atoms, 225 k-points, bands at 1 k-point): 77 s on 16 vCPUs (AMD EPYC).", "Our DFT code, r²SCAN single point with band energies (8 atoms, 225 k-points, bands at 4 k-points): 9 s on 4 vCPUs (AMD EPYC).", "Our DFT code, r²SCAN DFPT Γ-point phonons, permittivity and Born charges with their ground state (8 atoms, 240 k-points, 1,080-point k-mesh for the density and further k-points of its own for the field's response): 61 s on 16 vCPUs (AMD EPYC).", "pydefect, finite-size charge corrections, 12 runs: 2 to 4 s each on 4 vCPUs (Intel Xeon), summing to 29 s.", "Its runs, timed or not, include those on the perfect crystal, and any on an element, but not those behind its hull of competing phases."]}}